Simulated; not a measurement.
{"formula": "Th3Ni5", "space_group": "P-62m", "property": "optical response and colour of a metal", "method": {"name": "r²SCAN", "program": "dft", "known_error": "In our tests on 21 metals, its reflectance near 633 nm missed the measured one by 4 percentage points in the median, but by 19 to 28 in copper, TiN and AuAl₂, and in an earlier test by 38 in VN."}, "notes": ["The spectrum is that of independent particles, without local fields or spin–orbit coupling. The free electrons' damping isn't calculated, but taken as 0.1 eV. The transitions between bands are smeared by 0.1 eV, and their lifetimes, which would smooth peaks and dips, are left out.", "A reflectance is a flat surface's at normal incidence, and the colour is that of its mirror reflection in daylight. They and ε are means over polarisations. The film is free-standing and has that mean ε, and the sunlight is AM1.5G. The sphere is far smaller than the wavelength, and a value for a range is a mean over photon energy.", "The lowest plasmon is taken as the first energy at which ε₁ rises through zero with an ε₂ under 2, or under 5 if that zero is sharp. The strongest peak of energy loss can lie far higher. Over 8 eV ε₁ often grazes zero, so the plasmon can be many eV wide, and another zero could have counted. Its energy hasn't been tested against measurement."], "values": {"unscreened_plasma_energy_of_free_electrons_eV": 3.53, "least_unscreened_plasma_energy_over_polarisations_eV": 3.18, "polarisation_of_plasmon_and_onset": "along c", "lowest_plasmon_eV": 13.5, "interband_onset_eV": null, "reflectance_percent": {"450 nm": 54, "550 nm": 56, "633 nm": 53, "650 nm": 53}, "permittivity_at_633_nm": {"ε1": 5.1, "ε2": 22}, "interband_ε2": {"0.5 eV": 102, "0.75 eV": 41, "1 eV": 40, "1.25 eV": 31, "1.5 eV": 24, "2 eV": 22, "3 eV": 19, "5 eV": 11}, "colour_CIELAB": {"L*": 79, "a*": -1, "b*": 0, "C*": 2}, "sunlight_absorbed_by_an_opaque_piece_percent": 41, "daylight_through_a_10_nm_film_percent": 18, "width_of_hyperbolic_range_eV": 0.0, "absorption_of_a_small_sphere_in_water_um2_per_um3": {"400 to 700 nm": 12, "700 to 1350 nm": 5.0}, "mean_interband_ε2_from_800_to_2500_nm": 41}, "structure": {"cell": {"a": 6.658, "c": 3.819}, "sites": [["Th", "3f", 0.3512, 0, 0], ["Ni", "2d", "1/3", "2/3", 0.5], ["Ni", "3g", 0.7721, 0, 0.5]], "relaxed_in": "r²SCAN", "starting_structure": "a guess, made by putting other elements into another crystal's structure, and relaxing or resizing it with learned potentials"}, "ground_state": {"method": "r²SCAN", "program": "dft", "energy_above_hull_meV_per_atom": 1, "magnetic_order": "none"}, "notes_on_the_results": {"notes": ["The free electrons' plasma energy is 3.53 eV (3.2 across c and 4.1 along c). The plasmon is given for light polarised along c, where the crystal conducts best. That polarisation's ε₁ first rises through zero at 0.70 eV, but with an ε₂ of 35 that is too damped to count as a plasmon. The lowest zero that is sharp, or has little loss, is the plasmon at 13.50 eV.", "For light polarised along c, the ε₂ of the transitions between bands is already over 1 at 0.3 eV, the lowest energy that is looked at, so no onset is given. A clear window, in which it stays under 1 just above the plasmon, is looked for only where the plasmon lies under 5 eV.", "At 633 nm, depending on the polarisation, it reflects 52% across c and 54% along c, a contrast of 2 points.", "The absorption of a small sphere of it in water has no strong, clear peak between 0.5 and 5 eV, but rises to 47 μm² per μm³ by 5 eV. The sphere's plasmon needs ε₁ near −3.5 and a small ε₂.", "From 0.71 eV to 1.23 eV, ε₁ is negative for one polarisation and positive for another, and that is the widest of several such stretches. But to count as hyperbolic it has to be larger in size than ε₂ in both, and no such range is 0.05 eV wide. Within that stretch it comes nearest at 0.84 eV, where ε is −17 + 45i across c and 16 + 43i along c."]}, "run_times": {"this_property": ["r²SCAN single point with independent-particle optics (8 atoms, 539 k-points, 170 bands, k·p interpolation between the k-points): 3.2 min on 4 vCPUs (Intel Xeon)."]}}